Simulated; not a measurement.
{"formula": "CoPt5Cu4", "space_group": "P4/mmm", "property": "magnetic moments under pressure", "method": {"name": "r²SCAN, from cells of slightly less and more volume with the shape and atoms relaxed, at 0 K", "program": "dft", "known_error": "In our tests of r²SCAN on three strongly magnetic metals, the net moment's fall with pressure was within 12% of the measured one in two of them, but three times too small in YFe₂, and in 29 crystals whose d ln m/d ln V was 1 or more, another meta-GGA found no magnetic order in half, and typically differed by a factor of two in the rest."}, "notes": ["The values leave out spin–orbit coupling.", "The remaining notes are on the crystal's structure and ground state.", "r²SCAN puts the magnetic metals Cr, Fe and Co too low in energy beside many of their compounds, so one that has been made can seem unstable, most of all where that element is among its competing phases.", "r²SCAN can give a metal moments that are too large, or that the real one lacks, and can choose the wrong order."], "caution": "The crystal's structure or ground state is in some doubt; see the notes after the results.", "structure": {"cell": {"a": 2.738, "c": 17.947}, "sites": [["Co", "1a", 0, 0, 0], ["Pt", "1d", 0.5, 0.5, 0.5], ["Pt", "2h", 0.5, 0.5, 0.0991], ["Pt", "2h", 0.5, 0.5, 0.3001], ["Cu", "2g", 0, 0, 0.2008], ["Cu", "2g", 0, 0, 0.4001]], "relaxed_in": "r²SCAN", "starting_structure": "a calculated one from the Alexandria database"}, "values": {"log_moment_slope_with_log_volume": -0.18, "hydrostatic_bulk_modulus_GPa": 212}, "ground_state": {"method": "r²SCAN", "program": "dft", "energy_above_hull_meV_per_atom": 18, "magnetic_order": "ferromagnetic", "kind_of_order_is_decided_in_this_method": false}, "notes_on_the_results": {"notes": ["With 2% less and more volume (steps of 0.02 in ln V), and the shape and atoms relaxed, in the same magnetic order, the pressure changes by +4.47 and −4.00 GPa, which is a bulk modulus of 212 GPa. Each 1% of volume changes a by 0.26% and c by 0.49%.", "The integral of the spin density's size, which is 0.33 μB per atom, changes by +0.25% when squeezed and by −0.45% when stretched, so d ln m/d ln V is −0.18. The net moment changes by +0.008 and −0.011 μB per formula unit.", "The remaining notes are on the crystal's structure and ground state.", "The magnetic order is undecided, since the lowest states are too close to rank with confidence."]}, "run_times": {"this_property": ["r²SCAN relaxation in a fixed cell, 7 runs (10 atoms, 676 k-points, spin-polarised): from 17 s (1 step) to 43 s (3 steps) on 16 vCPUs, summing to 3.3 min."]}}